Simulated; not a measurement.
{"formula": "MnNb2O6", "space_group": "C2/m", "property": "relaxed structure and formation energy", "method": {"name": "r²SCAN+U (U = 1.7 eV on Mn)", "program": "dft", "known_error": "On oxides and halides with a U in our tests, it missed measured formation enthalpies by 0.03 eV per atom and volumes by 1% on average. Its competing phases and elements may have used any of our builds. Put on one zero, their energies agreed within 0.13 meV per atom in nine of ten, but about one magnetic run in fifty ended in another state."}, "notes": ["A learned potential took the relaxation's first steps, and DFT finished it. No distortion of lower symmetry was looked for, except any that an order of spins or orbitals brings, so the crystal may be unstable against one.", "The hull is built from a list of measured and predicted phases of these elements, in the same method. Most of those were relaxed by a learned potential and then loosely by DFT, which in a few left the potential's cell as it was.", "The energies of the metals with a U, and of O₂, F₂ and Cl₂, each have a shift that is fitted to measured formation enthalpies.", "A label such as O1 counts that element's sites, in the structure's order.", "The formation energy is relative to Mn's fitted energy, bcc Nb and O₂'s fitted energy.", "Its gap is called direct or indirect in the zone of the magnetic cell, which is twice as large as the crystal's primitive cell and folds its bands.", "In our tests on oxides of divalent Mn or Ni, the gap in r²SCAN with a U was mostly too narrow, by up to 1.8 eV.", "r²SCAN+U can choose the wrong magnetic order, or give one to a crystal that really has none."], "structure": {"cell": {"a": 9.902, "b": 3.768, "c": 6.8, "beta": 115.3}, "sites": [["Mn", "2a", 0, 0, 0], ["Nb", "4i", 0.1819, 0, 0.6422], ["O", "4i", 0.017, 0, 0.7036], ["O", "4i", 0.3027, 0, 0.4322], ["O", "4i", 0.3452, 0, 0.8992]], "relaxed_in": "r²SCAN+U (U = 1.7 eV on Mn)", "before_relaxation": {"source": "a calculated one from the Open Quantum Materials Database", "space_group": "C2/m", "cell": {"a": 9.898, "b": 3.767, "c": 6.788, "beta": 115.41}, "sites": [["Mn", "2a", 0, 0, 0], ["Nb", "4i", 0.1823, 0, 0.6461], ["O", "4i", 0.0141, 0, 0.704], ["O", "4i", 0.3042, 0, 0.4338], ["O", "4i", 0.3471, 0, 0.9096]]}}, "values": {"formation_energy_eV_per_atom": -2.816, "energy_above_hull_meV_per_atom": 44, "band_gap_eV": 2.83, "gap_is_direct": false, "least_direct_gap_eV": 2.87, "density_g_per_cm3": 4.88, "volume_Å3_per_atom": 12.74, "magnetic_order": "antiferromagnetic", "kind_of_order_is_decided_in_this_method": true, "net_moment_μB_per_formula_unit": 0.0, "dimensions_of_bonding": 3, "is_polar": false, "nearest_neighbours_Å": {"Nb–O": 1.8, "Mn–O": 2.09}, "neighbours": {"Mn": "6 O (2 at 2.09 and 4 at 2.34 Å) [MnO₆ octahedron, uneven bonds, angles 73 to 107°]", "Nb": "6 O (4 at 1.80 to 1.97 and 2 at 2.22 to 2.33 Å) [NbO₆ octahedron, uneven bonds, angles 73 to 107°]", "O1": "2 Nb at 1.85 and 2.33 Å and 1 Mn at 2.09 Å", "O2": "3 Nb (2 at 1.97 and 1 at 2.22 Å, the nearest two 145° apart)", "O3": "1 Nb at 1.80 Å and 2 Mn at 2.34 Å"}, "shortest_distances_of_other_pairs_Å": {"Nb–Nb": 3.28, "Mn–Nb": 3.58, "Mn–Mn": 3.77}, "lowest_mixture_of_other_formulas": [{"formula": "Nb2O5", "space_group": "C2/c", "share_of_atoms": 0.583, "formation_energy_eV_per_atom": -2.995, "structure_is_from": "the Materials Project"}, {"formula": "Mn4Nb2O9", "space_group": "P-3c1", "share_of_atoms": 0.417, "formation_energy_eV_per_atom": -2.533, "structure_is_from": "the Materials Project"}], "energy_above_that_mixture_meV_per_atom": -14}, "measured": ["Measured on MnNb2O6 (columbite, Pbcn): density 5.316 g/cm³ (X-ray density).", "Measured on MnNb2O6 (columbite, Pbcn): density 5.26 g/cm³ (pycnometry).", "Measured on MnNb2O6 (manganocolumbite, Pbcn): density 5.28 g/cm³.", "Measured on MnNb2O6 (Pbcn): volume 11.73 Å³/atom (diffraction)."], "notes_on_the_results": {"notes": ["Through its 6 O, Mn shares edges with 2 Mn, and corners with 8 Nb. Through its 6 O, Nb shares edges with 3 Nb, and corners with 4 Mn and 2 Nb (Nb–O–Nb 145°).", "The crystal lies 44 meV per atom above another structure of this formula, a measured one (COD 8103682) in space group Pbcn. That structure has a formation energy of −2.861 eV per atom and 11.8 Å³ per atom, and is listed with 36 atoms in its primitive cell. On its own mesh of k-points, that structure's gap is 2.8 eV in r²SCAN+U (a full calculation may find another magnetic order, and a gap that differs by about 1 eV).", "Occupations of the d shells' natural orbitals, out of 1 for each spin, with U = 1.7 eV on Mn: Mn, majority 1.00 × 2, 0.99 × 2, 0.97 and minority 0.09, 0.06, 0.03, 0.02 × 2."]}, "run_times": {"relaxation_and_ground_state": ["The learned potential PET-OMat, first guess at the structure, which DFT may not use (9 atoms): 12 s on 4 vCPUs (AMD EPYC).", "r²SCAN+U single point, 7 runs (spin-polarised): from 9 s (9 atoms, 100 k-points, light settings) to 15 s (18 atoms, 48 k-points, light settings) on 4 vCPUs (AMD EPYC), summing to 82 s.", "r²SCAN+U single point, 5 runs (spin-polarised): from 8 s (18 atoms, 50 k-points, light settings) to 11 s (18 atoms, 200 k-points) on 16 vCPUs (AMD EPYC), summing to 46 s.", "r²SCAN+U relaxation (9 atoms, 100 k-points, spin-polarised, 7 steps): 11 s on 16 vCPUs (AMD EPYC).", "r²SCAN+U single point with band energies, 2 runs (18 atoms, 200 k-points, spin-polarised): 19 s (bands at 37 k-points) and 20 s (bands at 99 k-points) on 16 vCPUs (AMD EPYC).", "Together these used 32 vCPU-minutes."]}}